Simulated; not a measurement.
{"formula": "EuReH9", "space_group": "Cmcm", "property": "relaxed structure and formation energy", "method": {"name": "r²SCAN", "program": "dft", "known_error": "On compounds other than oxides and halides in our tests, it missed measured formation enthalpies by 0.06 eV per atom and volumes by 1.6% on average. Its competing phases and elements may have used any of our builds. Put on one zero, their energies agreed within 0.13 meV per atom in nine of ten, but about one magnetic run in fifty ended in another state."}, "notes": ["A learned potential took the relaxation's first steps, and DFT finished it. No distortion of lower symmetry was looked for, except any that an order of spins or orbitals brings, so the crystal may be unstable against one.", "The values with spin–orbit coupling rest on a further run, with no atom moved and the spins started along c. All the others leave it out.", "The hull is built from a list of measured and predicted phases of these elements, in the same method. Most of those were relaxed by a learned potential and then loosely by DFT, which in a few left the potential's cell as it was.", "In our tests the cohesive energies of 22 transition metals missed by 0.4 eV per atom on average, and a compound carries its elements' errors in proportion.", "The formation energy leaves out zero-point energy, which matters with so much hydrogen.", "A label such as H1 counts that element's sites, in the structure's order.", "The formation energy is relative to distorted bcc Eu (antiferromagnetic in r²SCAN), hcp Re and H₂ molecules.", "r²SCAN can make the volume of a compound of divalent Eu 5% too small.", "With spin–orbit coupling a gap in r²SCAN is usually too narrow, so it needn't be nearer the real one than the gap without.", "r²SCAN can choose the wrong magnetic order, or give one to a crystal that really has none."], "caution": "Some of these results are doubtful; see the notes after them.", "structure": {"cell": {"a": 4.978, "b": 8.803, "c": 8.8}, "sites": [["Eu", "4a", 0, 0, 0], ["Re", "4c", 0, 0.3342, 0.25], ["H", "4c", 0, 0.1465, 0.25], ["H", "8f", 0, 0.4292, 0.0853], ["H", "8g", 0.2419, 0.4694, 0.25], ["H", "16h", 0.2411, 0.2637, 0.1336]], "relaxed_in": "r²SCAN", "before_relaxation": {"source": "a guess, made by putting other elements into another crystal's structure, and relaxing or resizing it with learned potentials", "space_group": "Cmcm", "cell": {"a": 4.958, "b": 8.799, "c": 8.762}, "sites": [["Eu", "4a", 0, 0, 0], ["Re", "4c", 0, 0.3386, 0.25], ["H", "4c", 0, 0.1501, 0.25], ["H", "8f", 0, 0.4338, 0.0836], ["H", "8g", 0.2436, 0.4744, 0.25], ["H", "16h", 0.2421, 0.2677, 0.1319]]}}, "values": {"formation_energy_eV_per_atom": -0.3, "energy_above_hull_meV_per_atom": 0, "cohesive_energy_eV_per_atom": 3.1, "band_gap_eV": 0.64, "gap_is_direct": true, "least_direct_gap_eV": 0.64, "density_g_per_cm3": 5.98, "volume_Å3_per_atom": 8.76, "magnetic_order": "ferromagnetic", "kind_of_order_is_decided_in_this_method": false, "net_moment_μB_per_formula_unit": 7.0, "formation_energy_with_spin_orbit_eV_per_atom": -0.291, "band_gap_with_spin_orbit_eV": 0.43, "dimensions_of_bonding": 3, "is_polar": false, "nearest_neighbours_Å": {"Re–H": 1.65, "Eu–H": 2.55}, "neighbours": {"Eu": "18 H at 2.55 to 2.86 Å", "Re": "9 H at 1.65 to 1.70 Å [ReH₉ tricapped trigonal prism]", "H1": "1 Re at 1.65 Å and 2 Eu at 2.55 Å", "H2": "1 Re at 1.67 Å and 2 Eu at 2.67 Å", "H3": "1 Re at 1.69 Å and 2 Eu at 2.56 Å", "H4": "1 Re at 1.70 Å and 2 Eu at 2.71 and 2.86 Å"}, "shortest_distances_of_other_pairs_Å": {"Eu–Re": 3.63}, "lowest_mixture_of_other_formulas": [{"formula": "H2", "share_of_atoms": 0.5}, {"formula": "Eu2ReH7", "space_group": "Fmm2", "share_of_atoms": 0.455, "formation_energy_eV_per_atom": -0.515, "structure_is_from": "our own calculations"}, {"formula": "Re", "share_of_atoms": 0.045}], "energy_above_that_mixture_meV_per_atom": -66}, "notes_on_the_results": {"notes": ["Through its 18 H, Eu shares faces with 2 Eu and 6 Re, and edges with 6 Eu. Through its 9 H, Re shares faces with 6 Eu.", "Another structure of this formula, one built by analogy with a form of BaReH₉, in space group P6_3/mmc, lies 3 meV per atom below the crystal, which counts as a tie, and has nearly the same volume.", "The relaxed crystal is itself among the listed phases, one built by analogy with a form of BaReH₉.", "The magnetic order is undecided, since the lowest states are too close to rank with confidence.", "The gap depends on the order: in r²SCAN and on the same k-points, another state, with opposed spins and no net moment, has a gap that is 0.15 eV wider.", "The band gap is direct, at Γ. Both edges of the gap belong to the majority spin. r²SCAN puts europium's filled 4f states too high, so the real gap may be much wider than r²SCAN's."]}, "run_times": {"relaxation_and_ground_state": ["The learned potential PET-OMat, first guess at the structure, which DFT may not use (22 atoms): 11 s on 4 vCPUs (AMD EPYC).", "r²SCAN single point, 6 runs (22 atoms, spin-polarised): from 14 s (75 k-points, light settings) to 20 s (108 k-points, light settings) on 4 vCPUs (Intel Xeon), summing to 99 s.", "r²SCAN single point, 13 runs (spin-polarised): from 6 s (22 atoms, 75 k-points, light settings) to 60 s (44 atoms, 120 k-points) on 16 vCPUs (Intel Xeon), summing to 4.3 min.", "r²SCAN relaxation (22 atoms, 108 k-points, spin-polarised, 7 steps): 19 s on 16 vCPUs (Intel Xeon).", "r²SCAN single point with band energies, 3 runs (22 atoms, spin-polarised): from 9 s (75 k-points, bands at 13 k-points) to 23 s (240 k-points, bands at 134 k-points) on 16 vCPUs (Intel Xeon), summing to 42 s.", "r²SCAN+SOC single point with band energies, 2 runs (22 atoms, 75 k-points): 13 s (with a search for the band edges over many further k-points) and 18 s (bands at 13 k-points) on 16 vCPUs (Intel Xeon).", "Together these used 1.7 vCPU-hours."]}}